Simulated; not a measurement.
{"property": "core-level binding energies and their shifts (XPS)", "surface": "bare Cu(111)", "species": "Ti(NMe2)4 (tetrakis(dimethylamido)titanium), adsorbed whole. 2 of its N are each bonded to 1 Cu of the surface; its Ti is bonded to 1 Cu of the surface.", "structure_from": "r²SCAN+rVV10 in our DFT code relaxed it, after a search with a learned potential. It's the lowest structure found in which the adsorbate stays whole, and its reactions, which may lead lower, weren't searched for. In that functional it lies at -1.64 eV from the clean slab and the free adsorbate.", "series": ["Core levels after adsorption of compounds of Ti on bare Cu(111), changing the ligands", "Core levels after adsorption of the compounds M(NMe2)4 on bare Cu(111), changing the central atom M", "Core levels after adsorption of Ti(NMe2)4 on the close-packed faces of bare metals, changing the metal", "Core levels after adsorption of Ti(NMe2)4 on the metals, nitrides and oxides that meet in selective deposition, changing the surface"], "slab": "The slab was cut from the bulk crystal, with 4 atomic layers. The lowest 2 are held at the bulk's places. Its pattern was then repeated in a wider cell. Here its cell has 108 Cu, Ti, 8 C, 4 N and 24 H in all, on 1.48 nm², which makes 0.67 of the added species per nm².", "definition": "A binding energy is the energy that takes one electron out of that atom's core shell, with the other electrons relaxed and the nuclei held, as in the main line of an X-ray photoelectron spectrum (XPS). It counts from the Fermi level. For a shift from a gas, the clean face's work function is added. A shift is this line less the other, so that a positive one is a higher binding energy. Its initial-state part is the change in the depth of the shell's Kohn–Sham level without a hole, and its final-state part is the rest, which is negative where the hole is better screened. Satellites, multiplets and vibrations are left out.", "method": "Plane-wave PAW DFT in VASP 6.6.1, in r²SCAN, RPBE and PBEsol, all on that one structure, with a cutoff of 450 eV, real-space projectors, Gaussian smearing of 0.15 eV, a shifted 3×3 mesh, and the Coulomb kernel cut off across the vacuum. The PAW files are Cu, Ti_sv, C, N_GW and H. Each energy is the difference of two self-consistent total energies, with and without the hole (ΔSCF). The hole is spherical and has no spin, and the rest of the core is frozen. The runs have no spin. The electron goes to the Fermi level. Our own classical correction, for a charge and its mirror image with the calculated dipole, takes out the repulsion of the hole's periodic images. Charges are Bader's, from critic2, and count the hole's own. They're only a rough guide to a shift, since a hole makes its atom's basin swell, and the border between two atoms of one element moves easily. So a species' gain of Bader electrons overstates what the hole draws from the slab, most of all where its atom is bonded to the surface. A bond here is a distance within about 0.4 Å of the sum of two covalent radii.", "scale": "The calculation gives only differences, so each functional is made to match one measured line of each element, which no shift depends on: Ti 2p3/2 at 453.8 eV from the Fermi level in titanium (as given by the X-Ray Data Booklet); N 1s at 405.52 eV in NH3 gas (as given by Jana and Herbert, 2023); C 1s at 290.84 eV in CH4 gas (as given by Wang and Chong, 2025); Cu 2p3/2 at 932.7 eV from the Fermi level in copper (as given by the X-Ray Data Booklet).", "known_errors": "Our lab check was on faces of metals, clean and with atoms or small molecules. r²SCAN missed 19 measured shifts of the substrate's own top atoms by 0.07 eV on average, or 20% of their mean size (RPBE by 0.06 eV and PBEsol by 0.06 eV), and by 0.1 at most, and had the right sign in 15 of the 15 of 0.2 eV or more. It missed 34 binding energies by 0.20 eV on average, or 0.05% (RPBE by 0.26 eV and PBEsol by 0.27 eV), and by 0.7 at most. In a change of those from one species or surface to another it missed by 0.29 eV, or 23% of the changes' mean size. That met our own marks. It had no case like this one, with such a species on this sort of substrate, so these values' errors may be larger. A transition metal's own line in a compound is less sure: r²SCAN missed 6 measured shifts of Ti, Cr, Fe and Co between gases by 0.45 eV on average, or 18% (HSE06 by 0.30 eV). The scale of Ti is set in a metallic crystal, and carries over to other materials less well. On such scales r²SCAN's binding energies of gases were off from measurements by -0.1 to +0.1 eV for Sn, -1.2 to -0.3 eV for Ti, -1.1 to -0.3 eV for Cr, +0.3 to +0.4 eV for Fe and +0.2 to +0.9 eV for Co (at most 0.3%), and no other element was tested. A distance between such a line and another element's has that error too, and shifts between like compounds should be surer. On the molecules by which we chose the PAW files, r²SCAN's shifts differed on average from those of all-electron PySCF, whose whole core relaxes, by 0.09 eV for Ti (3%; 3 molecules; 0.10 eV in the final-state part alone), 0.04 eV for N (1%; 8 molecules; 0.02 eV in the final-state part alone), 0.05 eV for C (1%; 10 molecules; 0.03 eV in the final-state part alone) and 0.09 eV for Cu (16%; 3 molecules; 0.10 eV in the final-state part alone). In tests on Al, Cu or Ru, a line moved by 0.02 eV on average and 0.07 at most with the holes twice as far apart, at the same coverage (6 holes, in PBEsol); by 0.01 eV on average and 0.02 at most with a finer k-mesh (6 holes, in PBEsol); by 0.04 eV on average and 0.14 at most with a cutoff of 600 eV and exact projectors (6 holes, in r²SCAN). At the top of a tall species the holes' distance moved one by 0.11 eV. No thicker slab of a metal was tested. No shift of a surface species from a free molecule was checked against measurements, and such a one also has the error of the face's vacuum level. The lines are for this coverage, and include the field of the species in the other cells. In three PBEsol tests outside metals, a quarter of the coverage moved a line by 0.14 to 0.37 eV, or 14 to 27% of the species' change to the vacuum level. A line also depends on its structure: bonds 0.02 Å shorter moved one molecule's Hf 4f by 0.22 eV.", "substrate": {"about": "Its own lines are of a hole in a supercell of 64 atoms of the bulk crystal, at the slab's calculated lattice. The scales' crystals have lattices of their own, so even a pure metal's line can differ a little from the one that sets its scale.", "binding_energy_eV": {"Cu 2p3/2": {"r²SCAN": 932.8, "RPBE": 932.81, "PBEsol": 932.81}}, "clean_face's_work_function_eV": {"r²SCAN": 4.85, "RPBE": 4.61, "PBEsol": 4.92}, "work_function_with_the_species_in_r²SCAN_eV": 3.42}, "lines": [{"line": "Ti 2p3/2", "atom": "Ti1", "which_is": "Ti in Ti(NMe2)4, bonded to 4 N, and to Cu of the surface", "atoms_like_it_with_itself": 1, "bond_lengths_ang": {"N": [1.91, 1.94, 2.01, 2.02], "surface Cu": [3.09]}, "height_over_the_clean_face's_outermost_heavy_atom_ang": 2.9, "doubt": "So cases with and without spin compare poorly.", "binding_energy_eV": {"RPBE": 455.42, "PBEsol": 455.34}, "shifts": [{"from": "free Ti(NMe2)4's Ti bonded to 4 N", "eV": {"r²SCAN": -0.2, "RPBE": -0.36, "PBEsol": -0.05}, "initial-state_part_in_r²SCAN_eV": 2.32, "final-state_part_in_r²SCAN_eV": -2.52}], "in_r²SCAN": {"bader_charge_without_and_with_the_hole_e": [1.98, 1.64], "species'_gain_of_bader_electrons_with_the_hole": 0.96, "correction_for_the_hole's_images_already_included_eV": 0.0}}, {"line": "N 1s", "atom": "N2", "which_is": "N in Ti(NMe2)4, bonded to 2 C and Ti, and to Cu of the surface", "atoms_like_it_with_itself": 2, "bond_lengths_ang": {"C": [1.46, 1.47], "Ti": [2.01], "surface Cu": [2.12]}, "height_over_the_clean_face's_outermost_heavy_atom_ang": 2.4, "binding_energy_eV": {"r²SCAN": 398.4, "RPBE": 398.43, "PBEsol": 398.53}, "shifts": [{"from": "free Ti(NMe2)4's N bonded to 2 C and Ti", "eV": {"r²SCAN": 0.42, "RPBE": 0.27, "PBEsol": 0.45}, "initial-state_part_in_r²SCAN_eV": 2.55, "final-state_part_in_r²SCAN_eV": -2.13}], "in_r²SCAN": {"bader_charge_without_and_with_the_hole_e": [-1.22, -1.19], "species'_gain_of_bader_electrons_with_the_hole": 0.54, "correction_for_the_hole's_images_already_included_eV": -0.02}}, {"line": "C 1s", "atom": "C3", "which_is": "C in Ti(NMe2)4, bonded to 3 H and N", "atoms_like_it_with_itself": 8, "bond_lengths_ang": {"H": [1.09, 1.1, 1.1], "N": [1.46]}, "height_over_the_clean_face's_outermost_heavy_atom_ang": 3.3, "binding_energy_eV": {"r²SCAN": 285.69, "RPBE": 285.67, "PBEsol": 285.59}, "shifts": [{"from": "free Ti(NMe2)4's C bonded to 3 H and N (the mean of 8 such atoms, at 290.83 eV in r²SCAN, which lie from 290.77 to 290.88)", "eV": {"r²SCAN": -0.28, "RPBE": -0.47, "PBEsol": -0.29}, "initial-state_part_in_r²SCAN_eV": 1.65, "final-state_part_in_r²SCAN_eV": -1.93}], "in_r²SCAN": {"bader_charge_without_and_with_the_hole_e": [0.34, -0.77], "species'_gain_of_bader_electrons_with_the_hole": 0.48, "range_of_the_like_atoms'_initial-state_shifts_from_this_one_eV": [-0.11, 0.04], "correction_for_the_hole's_images_already_included_eV": -0.04}}, {"line": "N 1s", "atom": "N4", "which_is": "N in Ti(NMe2)4, bonded to 2 C and Ti", "atoms_like_it_with_itself": 1, "bond_lengths_ang": {"C": [1.45, 1.45], "Ti": [1.94]}, "height_over_the_clean_face's_outermost_heavy_atom_ang": 4.8, "doubt": "With a hole in every cell the work function is under 2 eV, so the species probably draws too many electrons. In one such test, putting the holes twice as far apart cut those by 30%, and the line by 0.11 eV. The hole draws much of an electron from the slab, although it lies over 4 Å above the surface. That state may be weak in a spectrum, whose main line would then lie higher.", "binding_energy_eV": {"r²SCAN": 398.17, "RPBE": 398.16, "PBEsol": 398.28}, "shifts": [{"from": "free Ti(NMe2)4's N bonded to 2 C and Ti", "eV": {"r²SCAN": 0.18, "RPBE": 0.0, "PBEsol": 0.2}, "initial-state_part_in_r²SCAN_eV": 1.89, "final-state_part_in_r²SCAN_eV": -1.71}], "in_r²SCAN": {"bader_charge_without_and_with_the_hole_e": [-1.23, -1.17], "species'_gain_of_bader_electrons_with_the_hole": 0.62, "correction_for_the_hole's_images_already_included_eV": -0.12}}, {"line": "N 1s", "atom": "N5", "which_is": "N in Ti(NMe2)4, bonded to 2 C and Ti", "atoms_like_it_with_itself": 1, "bond_lengths_ang": {"C": [1.45, 1.46], "Ti": [1.91]}, "height_over_the_clean_face's_outermost_heavy_atom_ang": 2.9, "binding_energy_eV": {"r²SCAN": 398.17, "RPBE": 398.18, "PBEsol": 398.3}, "shifts": [{"from": "free Ti(NMe2)4's N bonded to 2 C and Ti", "eV": {"r²SCAN": 0.18, "RPBE": 0.02, "PBEsol": 0.22}, "initial-state_part_in_r²SCAN_eV": 2.31, "final-state_part_in_r²SCAN_eV": -2.13}], "in_r²SCAN": {"bader_charge_without_and_with_the_hole_e": [-1.24, -1.19], "species'_gain_of_bader_electrons_with_the_hole": 0.58, "correction_for_the_hole's_images_already_included_eV": -0.02}}, {"line": "Cu 2p3/2", "atom": "Cu6", "which_is": "surface Cu bonded to 9 Cu, and to N of the species", "atoms_like_it_with_itself": 2, "bond_lengths_ang": {"Cu": "2.54 to 2.70", "species N": [2.14]}, "height_over_the_clean_face's_outermost_heavy_atom_ang": 0.3, "binding_energy_eV": {"r²SCAN": 932.59, "RPBE": 932.59, "PBEsol": 932.58}, "shifts": [{"from": "the substrate's own line", "eV": {"r²SCAN": -0.22, "RPBE": -0.22, "PBEsol": -0.23}, "initial-state_part_in_r²SCAN_eV": -0.13, "final-state_part_in_r²SCAN_eV": -0.09}], "in_r²SCAN": {"bader_charge_without_and_with_the_hole_e": [0.11, 0.61], "correction_for_the_hole's_images_already_included_eV": 0.0}}, {"line": "Cu 2p3/2", "atom": "Cu7", "which_is": "surface Cu bonded to 9 Cu, and to Ti of the species", "atoms_like_it_with_itself": 1, "bond_lengths_ang": {"Cu": "2.47 to 2.58", "species Ti": [3.09]}, "height_over_the_clean_face's_outermost_heavy_atom_ang": 0.1, "binding_energy_eV": {"r²SCAN": 932.57, "RPBE": 932.57, "PBEsol": 932.55}, "shifts": [{"from": "the substrate's own line", "eV": {"r²SCAN": -0.23, "RPBE": -0.24, "PBEsol": -0.26}, "initial-state_part_in_r²SCAN_eV": -0.33, "final-state_part_in_r²SCAN_eV": 0.1}], "in_r²SCAN": {"bader_charge_without_and_with_the_hole_e": [-0.05, 0.44], "correction_for_the_hole's_images_already_included_eV": 0.0}}], "agreement_of_the_functionals": {"shifts_whose_sign_they_agree_on": 4, "shifts_whose_sign_they_disagree_on": 0, "other_shifts_within_0.1_eV_of_zero_in_one_or_more": 3, "their_mean_span": "0.16 eV, or 64% of the shifts' mean size"}, "clean_face's_top_atoms'_binding_energies_in_r²SCAN_eV": ["Cu bonded to 9 Cu, 0.0 Å deep: 932.48", "Cu bonded to 12 Cu, 2.0 Å deep: 932.77"], "structure": {"about": "In Å, with z along the outward normal. The atoms with lines are numbered, and the rest of the species and the slab's nearest atoms follow.", "cell_ang": [[13.081, 0.0, 0.0], [-6.541, 11.329, 0.0], [0.0, 0.0, 23.0]], "atoms": ["Ti1 0.00 0.00 0.00", "N2 0.94 -1.71 -0.48", "C3 0.25 2.83 0.46", "N4 -0.10 -0.25 1.92", "N5 0.98 1.64 0.05", "Cu6 -1.55 -0.05 -2.57", "Cu7 0.68 1.21 -2.76", "C 2.33 -1.65 0.00", "C 0.40 -3.00 -0.05", "H 2.90 -2.51 -0.37", "H 2.84 -0.76 -0.35", "H 2.35 -1.68 1.10", "H -0.64 -3.12 -0.33", "H 0.51 -3.12 1.04", "H 0.96 -3.82 -0.53", "C 0.53 0.58 2.93", "C -0.79 -1.34 2.58", "H 1.22 -0.02 3.55", "H 1.10 1.39 2.49", "H -0.21 1.01 3.61", "H -1.25 -2.03 1.88", "H -1.58 -0.96 3.25", "H -0.09 -1.92 3.21", "C 2.40 1.91 0.11", "H 3.00 1.10 -0.31", "H 2.72 2.07 1.15", "H 2.64 2.82 -0.46", "H -0.79 2.60 0.71", "H 0.71 3.28 1.35", "H 0.25 3.59 -0.34", "C -2.76 -1.10 -0.02", "N -1.96 0.05 -0.47", "C -2.71 1.25 -0.08", "H -2.26 -2.04 -0.22", "H -3.00 -1.02 1.04", "H -3.72 -1.12 -0.57", "H -2.28 2.15 -0.51", "H -3.75 1.19 -0.45", "H -2.76 1.34 1.02", "Cu 0.71 -1.36 -2.56", "Cu -3.73 -1.34 -2.90", "Cu -5.87 7.44 -2.91", "Cu -3.74 1.20 -2.91", "Cu -0.07 -0.09 -4.72", "Cu 2.86 2.46 -2.90", "Cu 0.67 3.73 -2.88", "Cu -3.66 8.71 -2.91", "Cu -1.51 2.48 -2.90", "Cu 2.87 -0.06 -2.90", "Cu -0.05 2.43 -4.89", "Cu 2.10 1.19 -4.89", "Cu -1.53 -2.61 -2.90", "Cu -2.22 1.17 -4.86", "Cu -2.23 -1.30 -4.86", "Cu -3.70 3.71 -2.88", "Cu 2.85 4.97 -2.86", "Cu 5.03 1.19 -2.87", "Cu -3.69 6.21 -2.86", "Cu 7.19 -0.07 -2.86", "Cu 5.02 6.21 -2.87", "Cu -1.52 4.97 -2.86", "Cu 5.03 -1.33 -2.87", "Cu -5.89 2.45 -2.86"]}, "run_times": ["the ground state of a slab in VASP, in PBEsol and then RPBE and then r²SCAN (145 atoms): 8,614 s on 16 vCPUs (AMD EPYC).", "a core hole of a slab in VASP, in PBEsol and then RPBE and then r²SCAN, 7 runs (145 atoms): 6,488 to 12,015 s each on 16 vCPUs (AMD EPYC, Intel Xeon)."]}